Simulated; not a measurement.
{"film": "Ir", "face": "Ir(111)", "precursor": "Ir(hfac)(CO)2", "co_reactants": ["(CH3)2NNH2"], "abbreviations": {"Hhfac": "hexafluoroacetylacetone (enol), C5H2O2F6", "hfac": "hexafluoroacetylacetonate, C5HO2F6"}, "about": "A calculated cycle of thermal atomic layer deposition (ALD), in growth on one face of the film itself, so it says nothing of nucleation on another material. Its values are calculated, and use a measurement only where they say so. The precursor and the process may never have been tried, and volatility wasn't calculated. * marks an adsorbed species, (g) a gas and (s) a solid. Formulas show which atoms are joined, and no multiple bonds.", "caveat": "In rev-vdW-DF2's tests of this slab with Cl, CO and an adatom, a finer k-mesh than the energies' moved an energy of adsorption by up to 0.02 eV (1.0%), a wider cell (where the site was the same) by 0.05 eV (2.3%), and more held layers by 0.06 eV (2.9%), where the percentages are of those energies' mean size.", "series": ["Thermal ALD on Ir(111) with (CH3)2NNH2, in which the metal's precursor changes", "Thermal ALD on Ir(111) from Ir(hfac)(CO)2, in which the co-reactant changes", "Thermal ALD from Ir(hfac)(CO)2 and (CH3)2NNH2, in which the film or its face changes"], "conditions": "Ir(hfac)(CO)2 at 10 Pa for 2 s, then (CH3)2NNH2 at 100 Pa for 10 s, each followed by 5 s in vacuum.", "method": {"slab": "The slab was cut from the crystal at rev-vdW-DF2's lattice (a = 3.859 Å), and is 11.1 Å thick, with its lowest 67% of atoms held.", "dft": "Plane-wave PAW DFT in our DFT code. Each adsorbed fragment and each step was calculated alone on a slab about 11 to 14 Å wide. Learned potentials proposed poses and paths, and rev-vdW-DF2 gave the structures and the adsorbates' harmonic vibrations. r²SCAN+rVV10, optB88-vdW and RPBE are single points on those. optB88-vdW is close kin to rev-vdW-DF2, so their agreement shows little. RPBE has no dispersion, and can leave a molecule unbound on those structures, which acts as a false barrier to its landing, so its kinetics means little for bulky precursors.", "network": "The steps were listed by rule: the loss of each ligand, the scissions of small fragments, chosen transfers of H and of ligands, and the ways to volatile products. A step outside that list may be faster. A metal complex or silane that any of our cycles doses is taken only in the pose in which it lands, even where a step makes it on the face. Some have a form that is lower by 0.2 to about 2 eV, so such a step can be far too slow. A larger ligand breaks down only by the one or two routes that a rough search with the learned potential PET-MAD found easiest, and takes H in one order. That choice matters: for one Ru precursor, adding other cycles' carbon fragments cut the growth 7 to 600 times, and the precursor's own deposition thousands of times.", "rates": "Harmonic transition-state theory, on the adsorbates' own modes less a saddle's lowest, with those under 50 cm⁻¹ raised to that, and ideal gases with their full entropy. There's no tunnelling, and equivalent paths count once. Diffusion and a molecule's landing in its adsorbed state are assumed to have no barrier. An atom joins or leaves a solid, with no barrier, as a bare adatom. On a flat face a lone one usually lies well above the solid, so the last ligand may leave more easily at a real step or island. A metal atom can also do so with one of the face's O, as at a kink, and in a further run with one halogen. Either can give etching, which may or may not be real. Where DFT's layers of a compound film's own elements, or of Al or Zn, gather into islands, atoms also pass straight between those and the solids, which can speed etching as well as growth, though a step's values are a lone adatom's. Other atoms first have to leave theirs.", "simulation": "Our own mean-field rate equations, with 15 sites a nm² and nothing fitted to measurements, ran from the clean face for up to 100 cycles. Residues can go on building up for thousands, so even a growth that isn't marked as still changing may later fall, or stop. By-products never return, one with a metal, Si or B but no C or H leaves no faster than its vapour pressure in that functional allows (where it isn't also a reactant, and the calculated solids and 100 Pa of O2 can make it up; RPBE's is often many powers of ten above the others', and can give false etching), and the face keeps its structure. In a cycle, residues stay on top and block the face, and a solid that their chemical potentials favour is only noted. The precursor was also run by itself, on the steps that all its cycles on this face share, and once more with its metal's carbides, nitrides, oxides and phosphides free to grow and one atomic layer of the film within reach. Any carbon of its own can also become graphite, with no barrier, in a third such run, and in no other. In those three its own O, and its N except on a nitride, are crowded as its other fragments are. No other solid has a surface of its own, so the model can miss the growth of an oxide that ends a real window. The cycles ended sooner only where they repeated exactly, or were very slow to integrate. Any others are marked as still changing if their deposit varied by over 5% plus 0.005 atoms a nm² in the last 30, unless they swing. A swing's mean can depend on the time steps. Bare foreign adatoms that are under 1e-20 a site name no solid, unless the face also holds islands of them, or bare carbon chains.", "crowding": "A fragment's binding weakens as in DFT's layers of it, or of one with the same two or more atoms other than H, and steeply beyond the densest, which a small cell can make too sharp for a large ligand. Any other, and NH3, is raised by the layer's spreading pressure times its van der Waals footprint, and if it's volatile by at most its binding. Any attraction in DFT's layers is left out, unless single atoms gather into islands. A gas with a calculated vapour pressure counts as volatile above 1e-4 Pa, a sharp switch that can itself start or stop the growth. Only this cycle's own layers lend their curves, so another cycle on this face may crowd the same fragment differently. A molecule that may lie on top of the layer takes almost no room, so one that evaporates slowly can pile up past a layer. A metal complex's saddle is raised as its reactants are, and any other by the mean of its two sides. There are no hydrogen bonds between unlike species, so NH3 and H2O are hindered too much. In 5678 of our rev-vdW-DF2 calculations of a fragment or a saddle in a layer of another, made after this rule was chosen, the mean rise was 0.52 eV, and 0.80 eV by this rule, whose mean error was 0.50 eV (77% of the rises' mean size). 40% of those layers were of O, CO, Cl or F, and 75% on pure metals. A full layer can jam, since a step's products need their whole size in it, which can give a false lack of growth. Growth can be very sensitive to those sizes: making one residue 7% smaller cut one cycle's a hundredfold, and giving fragments that differ only in H their own sizes, in place of one, moved some onsets by over 200 K, in several functionals alike. The model also assumes that H crowds only H, that bare metal atoms crowd only each other, that a co-reactant's own O, N, halogen, Si, B, Al or Zn species crowd only each other (but for O beside a halide or oxide precursor), and that all the rest crowd each other. In DFT's layers those groups do crowd each other. The assumption stands in for a real layer's defects and for reactions on top of it, so the groups' amounts can add up to more than a real face holds. One further run has a single group. Where a layer was calculated in two cells, and its lone fragment binds more strongly in the wider one than in the narrower, that gain is left out, as is any smaller repulsion."}, "checks_against_measurements": ["This model missed our pass mark against published processes (70% of each outcome right, and temperatures within 50 K, better than guessing their median and 75% in order). So did an earlier version, whose cases guided its changes. It ran at its own doses, on flat faces, and is fitted to no case, but wasn't built blind to any. Growth counted, self-limited or not, at any temperature that the paper tried, unless one foreign solid stayed favoured. The figures are rev-vdW-DF2's. Its new cases are too few for a pass. Of 6 processes that grew the metal, it grew it in 3, but all of those are just old cases with one more dose. In 6 that grew an oxide or a nitride, it grew no metal, but nothing else either. For 7 precursors, its temperatures of decomposition were a mean 219 K from the published ones (42% of the absolute temperature; +162 K with its sign), or 120 K (23%; +40 K) if their carbon can become graphite, against 85 K for guessing their median. Many of the published ones are only upper bounds, and one is disputed. On the old cases, which are no test of the changes, it grew the metal in 19 of the 24 that did (RPBE in 4, and rev-vdW-DF2 in 2 if every adsorbate crowds every other), and wrongly in 3 of the 11 that didn't. It was off by 78 K (16%; +58 K) in 18 lowest reported temperatures of growth, against 47 K for guessing, and by 267 K (50%; +255 K) in 8 of decomposition, or 126 K (24%; +37 K) with graphite, against 86 K. Temperatures outside 50 to 650 °C count as those ends, and without graphite 9 of the 15 precursors didn't decompose below 650 °C. Most of the processes that grew the metal burn the ligands of Ru, Rh or Ir, and none confirms the model's growth from a chloride, or of a silicide or an aluminide.", "Against the tabulated enthalpies of 26 whole reactions of 12 precursors (halides, carbonyls and RuO₄), for each molecule of precursor, the mean absolute error was 1.57 eV (47% of the mean size) in rev-vdW-DF2, 1.59 (47%) in r²SCAN+rVV10, 1.94 (57%) in optB88-vdW and 1.76 (52%) in RPBE. Every one was too far uphill in every method, so the methods' spread doesn't show this error. VASP repeated three of them in all but RPBE, and was a further 0.05 to 0.36 eV uphill (2% to 13% of the error). In rev-vdW-DF2, 93 differences between them of over 0.3 eV (5.1 on average) were 15% off, and 95% had the right sign. So rev-vdW-DF2 missed our pass mark (0.5 eV and 15%). For 3 that burn two precursors' ligands, the mean absolute error was 5.53 eV (8.9% of the mean size) in rev-vdW-DF2, 4.46 (7.1%) in r²SCAN+rVV10, 5.67 (9.1%) in optB88-vdW and 4.88 (7.8%) in RPBE. So rev-vdW-DF2 missed our pass mark (the same).", "Against 15 barriers of small molecules on Ru, Rh, Ir and NiAl, derived from measurements (three are those of functionals that match molecular beams, one of them RPBE), the mean absolute error was 0.41 eV (46% of the mean size) in rev-vdW-DF2, 0.50 (55%) in r²SCAN+rVV10, 0.35 (39%) in optB88-vdW and 0.16 (18%) in RPBE. On average rev-vdW-DF2 put the 7 from the gas 0.56 eV (77%) too low, the 5 splittings on the surface 0.29 eV (31%) too low and the 3 recombinations 0.28 eV (22%) too high. In rev-vdW-DF2, 29 differences between them of over 0.2 eV (0.87 on average) were 58% off, and 86% had the right sign. So rev-vdW-DF2 missed our pass mark (0.2 eV and 25%, with differences under 50% off and 85% right in sign). RPBE met it. Trends between faces are barely tested. No measured case had a halogen, a precursor or a large ligand, or was on Mo or a silicide.", "Against 9 binding energies of H, O and small molecules on Ru, Rh and Ir, derived from measurements, the mean absolute error was 0.33 eV (29% of the mean size) in rev-vdW-DF2, 0.49 (43%) in r²SCAN+rVV10, 0.33 (29%) in optB88-vdW and 0.29 (25%) in RPBE. In rev-vdW-DF2, all of them were too strong. RPBE's error is mostly that of NH₃ and two alkanes, which it binds too weakly or not at all. In rev-vdW-DF2, 7 differences between them of over 0.2 eV (0.61 on average) were 25% off, and 100% had the right sign. So rev-vdW-DF2 missed our pass mark (0.2 eV and 25%, with differences under 50% off and 85% right in sign). Trends between faces are barely tested. No measured case had a halogen, a precursor or a large ligand, or was on Mo or a compound."], "this_network": {"fragments": 91, "steps": {"with a saddle": 146, "with an estimated top": 3, "dropped, since a fragment of theirs falls apart by itself": 1}, "layers": 18}, "how_steps_are_given": "Each functional's list is the reaction energy and the barrier (electronic, in eV), and log10 of the rate constant per second at 200, 300 and 400 °C. All are for the bare face, and count from reactants that lie apart, so crowding changes them. A rate is the constant times each reactant's coverage, and a landing's is for one site at its dose's pressure. The bonds and the prefactor are rev-vdW-DF2's, and the prefactor goes with the electronic barrier at 300 °C. The lists of fastest steps rank only scissions, chosen transfers and desorption, and not additions or most other reverse steps, which may be faster.", "cycle": {"simulation": "rev-vdW-DF2's at 300 °C", "outcome": "self-limited growth, with solid C favoured", "its last cycle's balance for each Ir atom, to two figures, without traces but with side reactions, which an endless supply of gas can make huge": "Ir(hfac)(CO)2(g) + 540 (CH3)2NNH2(g) → Ir(s) + 1.9 CF3CHO(g) + 420 CH3NCH2(g) + 0.16 CH2NH(g) + 240 HCN(g) + 2 CO(g) + 670 H2(g) + 100 N2(g) + 220 NH3(g) + 0.14 HF(g)", "route": "One closed route along that cycle's net flows, for one unit of Ir. Others run beside it, so its net reaction needn't be the balance.", "net": {"reaction": "Ir(hfac)(CO)2(g) + (CH3)2NNH2(g) → Ir(s) + 2 CF3CHO(g) + CH3NCH2(g) + HCN(g) + 2 CO(g) + 1/2 H2(g)", "electronic energy, and free energy at 200, 300 and 400 °C with each gas at 1 bar, in eV": {"rev-vdW-DF2": [3.86, -0.23, -0.97, -1.71], "r²SCAN+rVV10": [4.29, 0.2, -0.54, -1.28], "optB88-vdW": [3.77, -0.32, -1.06, -1.8], "RPBE": [3.1, -0.99, -1.73, -2.48]}, "agreement": "The functionals agree on the sign at 300 °C, where they differ by up to 1.19 eV, or 111% of its mean size.", "by_other_methods": {"about": "Enthalpy at 298 K, partly from measurement. The gases and the solid's free atoms are in each method, in Gaussians, with rev-vdW-DF2's vibrations. The atoms condense by their elements' measured enthalpies of sublimation (CRC Handbook, 2000), and a compound forms from its elements in rev-vdW-DF2. It has no spin–orbit coupling, whose lowering of a heavy atom would put deposition further downhill. No rate or simulation uses it. Against the tabulated enthalpies of 12 reductions of gaseous halides and oxides by H₂, the mean absolute error was 0.46 eV (20% of the mean size) in ωB97M-V, 0.55 (23%) in ωB97M(2) and 0.35 (15%) in CCSD(T). So ωB97M-V missed our pass mark (0.5 eV and 15%). On the 26 reactions by which the slabs' methods were checked, the mean absolute error was 0.72 eV (21% of the mean size) in ωB97M-V, 0.85 (25%) in ωB97M(2) and 0.32 (9.4%) in CCSD(T). On the 3 that burn ligands, the mean absolute error was 1.68 eV (2.7% of the mean size) in ωB97M-V, 1.68 (2.7%) in ωB97M(2) and 0.32 (2.1%) in CCSD(T) (on the 1 that gave a value). No scored case had Rh or Ir.", "enthalpy_at_25_°C_eV": {"CCSD(T)": 2.63, "ωB97M-V": 2.57, "ωB97M(2)": 3.22}}}, "doses": [{"dose": "Ir(hfac)(CO)2", "sum": "Ir(hfac)(CO)2(g) → Ir(s) + CC(CF3)O* + CF3CHO(g) + 2 CO(g)", "steps": [{"step": "Ir(hfac)(CO)2(g) → Ir(hfac)(CO)2*", "rev-vdW-DF2": [-2.85, 0.0, 3.6, 3.5, 3.5], "r²SCAN+rVV10": [-3.62, 0.0, 3.6, 3.5, 3.5], "optB88-vdW": [-2.84, 0.0, 3.6, 3.5, 3.5], "RPBE": [-0.07, 0.0, -2.3, -2.4, -2.4]}, {"step": "Ir(hfac)(CO)2* → Ir(hfac)(CO)* + CO*", "rev-vdW-DF2": [-0.17, 0.32, 9.6, 10.3, 10.7], "r²SCAN+rVV10": [-0.23, 0.28, 10.1, 10.6, 11.0], "optB88-vdW": [-0.2, 0.3, 9.8, 10.4, 10.8], "RPBE": [-0.38, 0.22, 10.6, 11.1, 11.4], "bonds_at_the_saddle": "Ir–C 2.92 Å", "log10_prefactor": 13.1}, {"step": "Ir(hfac)(CO)* → Ir(CO)* + hfac*", "note": "Its top is the highest of several saddles.", "rev-vdW-DF2": [0.27, 0.68, 5.7, 6.9, 7.8], "r²SCAN+rVV10": [0.24, 0.67, 5.9, 7.1, 7.9], "optB88-vdW": [0.35, 0.74, 5.1, 6.4, 7.4], "RPBE": [0.34, 0.74, 5.1, 6.4, 7.4], "bonds_at_the_saddle": "Ir–O 3.19 Å", "log10_prefactor": 13.0}, {"step": "hfac* → CHC(CF3)O* + CF3CO*", "rev-vdW-DF2": [-0.39, 0.44, 8.8, 9.6, 10.2], "r²SCAN+rVV10": [-0.33, 0.55, 7.6, 8.6, 9.3], "optB88-vdW": [-0.39, 0.38, 9.4, 10.1, 10.6], "RPBE": [-1.02, 0.1, 12.4, 12.6, 12.7], "bonds_at_the_saddle": "C–C 2.14 Å", "log10_prefactor": 13.5}, {"step": "CHC(CF3)O* → CC(CF3)O* + H*", "rev-vdW-DF2": [0.11, 0.6, 8.2, 9.1, 9.7], "r²SCAN+rVV10": [-0.02, 0.49, 9.4, 10.1, 10.5], "optB88-vdW": [0.19, 0.71, 7.1, 8.2, 8.9], "RPBE": [0.34, 0.85, 5.6, 6.9, 7.9], "bonds_at_the_saddle": "C–H 1.54 Å", "log10_prefactor": 14.4}, {"step": "CF3CO* + H* → CF3CHO*", "rev-vdW-DF2": [0.53, 0.71, 3.9, 5.3, 6.2], "r²SCAN+rVV10": [0.58, 0.8, 3.0, 4.5, 5.6], "optB88-vdW": [0.51, 0.72, 3.8, 5.2, 6.2], "RPBE": [0.7, 0.79, 3.2, 4.6, 5.7], "bonds_at_the_saddle": "C–H 1.20 Å", "log10_prefactor": 11.6}, {"step": "CF3CHO* → CF3CHO(g)", "rev-vdW-DF2": [1.14, 1.14, 7.0, 9.0, 10.3], "r²SCAN+rVV10": [1.5, 1.5, 3.2, 5.8, 7.6], "optB88-vdW": [1.15, 1.15, 6.9, 8.9, 10.2], "RPBE": [0.02, 0.02, 13.0, 13.1, 13.1], "log10_prefactor": 19.0}, {"step": "Ir(CO)* → Ir* + CO*", "rev-vdW-DF2": [0.11, 0.48, 7.4, 8.2, 8.8], "r²SCAN+rVV10": [0.08, 0.45, 7.6, 8.4, 9.0], "optB88-vdW": [0.12, 0.52, 6.9, 7.9, 8.5], "RPBE": [0.26, 0.73, 4.7, 6.0, 7.0], "bonds_at_the_saddle": "Ir–C 2.27 Å", "log10_prefactor": 12.4}, {"step": "CO* → CO(g)", "times": "2", "rev-vdW-DF2": [2.18, 2.18, -6.5, -2.7, 0.0], "r²SCAN+rVV10": [2.43, 2.43, -9.2, -4.8, -1.8], "optB88-vdW": [2.13, 2.13, -6.0, -2.3, 0.4], "RPBE": [1.8, 1.8, -2.5, 0.7, 2.9], "log10_prefactor": 16.5}, {"step": "Ir* → Ir(s)", "reaction_energy_eV": {"rev-vdW-DF2": -1.83, "r²SCAN+rVV10": -1.93, "optB88-vdW": -1.73, "RPBE": -1.72}}]}, {"dose": "(CH3)2NNH2", "sum": "CC(CF3)O* + (CH3)2NNH2(g) → CF3CHO(g) + CH3NCH2(g) + HCN(g) + 1/2 H2(g)", "steps": [{"step": "CC(CF3)O* → CF3CO* + C*", "rev-vdW-DF2": [-0.12, 0.64, 6.4, 7.6, 8.4], "r²SCAN+rVV10": [-0.22, 0.62, 6.6, 7.8, 8.6], "optB88-vdW": [-0.13, 0.65, 6.3, 7.5, 8.4], "RPBE": [-0.18, 0.63, 6.5, 7.7, 8.5], "bonds_at_the_saddle": "C–C 2.04 Å", "log10_prefactor": 13.3}, {"step": "(CH3)2NNH2(g) → (CH3)2NNH2*", "rev-vdW-DF2": [-1.85, 0.0, 5.0, 5.0, 4.9], "r²SCAN+rVV10": [-2.19, 0.0, 5.0, 5.0, 4.9], "optB88-vdW": [-1.83, 0.0, 5.0, 5.0, 4.9], "RPBE": [-0.47, 0.0, 3.8, 3.1, 2.7]}, {"step": "(CH3)2NNH2* → N(CH3)2* + NH2*", "rev-vdW-DF2": [-0.88, 0.2, 11.5, 11.8, 12.0], "r²SCAN+rVV10": [-0.96, 0.29, 10.6, 11.0, 11.3], "optB88-vdW": [-0.86, 0.17, 11.9, 12.1, 12.2], "RPBE": [-0.81, 0.2, 11.5, 11.8, 12.0], "bonds_at_the_saddle": "N–N 1.90 Å", "log10_prefactor": 13.5}, {"step": "N(CH3)2* → CH3NCH2* + H*", "rev-vdW-DF2": [-0.54, 0.39, 9.7, 10.3, 10.7], "r²SCAN+rVV10": [-0.6, 0.35, 10.1, 10.6, 10.9], "optB88-vdW": [-0.48, 0.48, 8.7, 9.5, 10.0], "RPBE": [-0.46, 0.46, 8.9, 9.6, 10.1], "bonds_at_the_saddle": "C–H 1.40 Å", "log10_prefactor": 13.6}, {"step": "CH3NCH2* → CH3NCH2(g)", "rev-vdW-DF2": [1.98, 1.98, -1.9, 1.6, 4.1], "r²SCAN+rVV10": [2.27, 2.27, -4.9, -0.9, 1.9], "optB88-vdW": [1.9, 1.9, -1.1, 2.3, 4.6], "RPBE": [0.85, 0.85, 10.2, 11.6, 12.6], "log10_prefactor": 19.0}, {"step": "NH2* → NH* + H*", "rev-vdW-DF2": [-0.21, 1.04, 3.8, 5.5, 6.6], "r²SCAN+rVV10": [-0.25, 1.05, 3.7, 5.4, 6.6], "optB88-vdW": [-0.19, 1.1, 3.2, 5.0, 6.2], "RPBE": [-0.15, 1.13, 2.9, 4.7, 6.0], "bonds_at_the_saddle": "N–H 1.36 Å", "log10_prefactor": 14.6}, {"step": "NH* → H* + N*", "rev-vdW-DF2": [0.21, 1.19, 2.1, 4.1, 5.5], "r²SCAN+rVV10": [0.14, 1.21, 2.0, 4.0, 5.4], "optB88-vdW": [0.23, 1.24, 1.6, 3.7, 5.1], "RPBE": [0.23, 1.2, 2.1, 4.1, 5.5], "bonds_at_the_saddle": "N–H 1.41 Å", "log10_prefactor": 14.6}, {"step": "CF3CO* + H* → CF3CHO*", "values": "as above"}, {"step": "CF3CHO* → CF3CHO(g)", "values": "as above"}, {"step": "C* + H* → CH*", "rev-vdW-DF2": [-0.47, 0.63, 6.5, 7.6, 8.4], "r²SCAN+rVV10": [-0.37, 0.68, 6.0, 7.2, 8.1], "optB88-vdW": [-0.5, 0.66, 6.2, 7.3, 8.2], "RPBE": [-0.54, 0.62, 6.6, 7.7, 8.5], "bonds_at_the_saddle": "C–H 1.53 Å", "log10_prefactor": 13.2}, {"step": "CH* + N* → HCN*", "rev-vdW-DF2": [0.89, 1.75, -5.2, -1.9, 0.4], "r²SCAN+rVV10": [0.99, 1.85, -6.3, -2.8, -0.4], "optB88-vdW": [0.82, 1.75, -5.2, -2.0, 0.3], "RPBE": [0.8, 1.7, -4.7, -1.5, 0.7], "bonds_at_the_saddle": "C–N 1.71 Å", "log10_prefactor": 13.5}, {"step": "HCN* → HCN(g)", "rev-vdW-DF2": [1.42, 1.42, 2.4, 5.0, 6.7], "r²SCAN+rVV10": [1.67, 1.67, -0.2, 2.8, 4.9], "optB88-vdW": [1.27, 1.27, 3.9, 6.2, 7.8], "RPBE": [0.67, 0.67, 10.3, 11.5, 12.3], "log10_prefactor": 17.4}, {"step": "2 H* → H2*", "times": "1/2", "rev-vdW-DF2": [0.96, 1.01, 4.0, 6.0, 7.3], "r²SCAN+rVV10": [1.18, 1.19, 2.2, 4.4, 6.0], "optB88-vdW": [0.88, 0.95, 4.7, 6.5, 7.8], "RPBE": [0.77, 0.93, 4.9, 6.7, 7.9], "bonds_at_the_saddle": "H–H 0.76 Å", "log10_prefactor": 14.9}, {"step": "H2* → H2(g)", "times": "1/2", "rev-vdW-DF2": [0.05, 0.05, 11.1, 11.0, 11.0], "r²SCAN+rVV10": [0.06, 0.06, 11.0, 10.9, 10.9], "optB88-vdW": [0.06, 0.06, 11.0, 10.9, 10.9], "RPBE": [-0.02, 0.0, 11.8, 11.6, 11.5], "log10_prefactor": 11.4}]}]}, "competing_reactions": {"fastest_steps_of_each_reactant_and_ligand": {"Ir(hfac)(CO)2*": [{"step": "Ir(hfac)(CO)2* → Ir(hfac)(CO)* + CO*", "values": "as above"}, {"step": "Ir(hfac)(CO)2* → Ir(CO)2* + hfac*", "note": "Its top is the highest of several saddles.", "rev-vdW-DF2": [0.14, 0.85, 4.2, 5.8, 6.9], "r²SCAN+rVV10": [0.12, 0.81, 4.6, 6.1, 7.2], "optB88-vdW": [0.18, 0.87, 3.9, 5.6, 6.7], "RPBE": [-0.08, 0.88, 3.9, 5.5, 6.7], "bonds_at_the_saddle": "Ir–O 2.31 Å", "log10_prefactor": 13.3}, {"step": "Ir(hfac)(CO)2* → Ir(CF3C(O)CC(CF3)O)(CO)2* + H*", "rev-vdW-DF2": [-0.1, 1.06, 3.5, 5.3, 6.6], "r²SCAN+rVV10": [-0.16, 1.05, 3.7, 5.4, 6.7], "optB88-vdW": [0.01, 1.18, 2.2, 4.2, 5.6], "RPBE": [-0.15, 1.0, 4.1, 5.8, 7.0], "bonds_at_the_saddle": "C–H 1.47 Å", "log10_prefactor": 14.6}, {"step": "Ir(hfac)(CO)2* → Ir(hfac)(CO)2(g)", "rev-vdW-DF2": [2.85, 2.85, -10.7, -5.4, -1.8], "r²SCAN+rVV10": [3.62, 3.62, -18.9, -12.2, -7.5], "optB88-vdW": [2.84, 2.84, -10.7, -5.4, -1.7], "RPBE": [0.07, 0.07, 13.0, 13.1, 13.1], "log10_prefactor": 19.6}], "(CH3)2NNH2*": [{"step": "(CH3)2NNH2* → N(CH3)2* + NH2*", "values": "as above"}, {"step": "(CH3)2NNH2* → CH3N(CH2)NH2* + H*", "rev-vdW-DF2": [-0.43, 0.74, 7.0, 8.1, 8.9], "r²SCAN+rVV10": [-0.52, 0.77, 6.7, 7.9, 8.7], "optB88-vdW": [-0.35, 0.8, 6.3, 7.6, 8.4], "RPBE": [-0.29, 0.68, 7.5, 8.6, 9.3], "bonds_at_the_saddle": "C–H 1.52 Å", "log10_prefactor": 14.6}, {"step": "(CH3)2NNH2* → (CH3)2NNH2(g)", "rev-vdW-DF2": [1.85, 1.85, -0.4, 2.8, 5.0], "r²SCAN+rVV10": [2.19, 2.19, -4.1, -0.2, 2.4], "optB88-vdW": [1.83, 1.83, -0.2, 3.0, 5.2], "RPBE": [0.47, 0.47, 13.0, 13.1, 13.1], "log10_prefactor": 19.0}], "CO*": [{"step": "CO* → CO(g)", "values": "as above"}, {"step": "CO* → C* + O*", "rev-vdW-DF2": [1.25, 3.12, -20.5, -14.8, -10.8], "r²SCAN+rVV10": [1.18, 3.24, -21.8, -15.9, -11.8], "optB88-vdW": [1.36, 3.23, -21.7, -15.8, -11.7], "RPBE": [1.66, 3.49, -24.5, -18.1, -13.6], "bonds_at_the_saddle": "C–O 1.82 Å", "log10_prefactor": 12.6}], "hfac*": [{"step": "hfac* → CHC(CF3)O* + CF3CO*", "values": "as above"}, {"step": "hfac* → CF3C(O)CC(CF3)O* + H*", "rev-vdW-DF2": [-0.09, 0.68, 7.6, 8.6, 9.4], "r²SCAN+rVV10": [-0.07, 0.7, 7.4, 8.5, 9.3], "optB88-vdW": [-0.1, 0.78, 6.6, 7.8, 8.6], "RPBE": [-0.44, 0.65, 7.9, 8.9, 9.6], "bonds_at_the_saddle": "C–H 1.54 Å", "log10_prefactor": 14.6}]}, "the_precursor_alone": {"about": "One dose and purge of the precursor on the clean face at 400 °C, in rev-vdW-DF2's simulation.", "gases_given_off_less_taken_up_per_nm2": {"CO(g)": 6.2, "Ir(hfac)(CO)2(g)": -3.1, "CF3CHO(g)": 2.1, "H2(g)": 0.48, "CO2(g)": 0.32, "HF(g)": 0.11, "O2(g)": 0.1}, "left_on_each_nm2": {"CF*": 4.5, "CF3C(O)CC(CF3)O*": 1.1, "O*": 0.77, "CC(CF3)O*": 0.41, "CF3CO*": 0.15}, "one_of_its_routes": "Ir(hfac)(CO)2(g) → Ir(s) + CF3C(O)CC(CF3)O* + 2 CO(g) + 1/2 H2(g)", "steps": [{"step": "Ir(hfac)(CO)2(g) → Ir(hfac)(CO)2*", "values": "as above"}, {"step": "Ir(hfac)(CO)2* → Ir(hfac)(CO)* + CO*", "values": "as above"}, {"step": "Ir(hfac)(CO)* → Ir(CO)* + hfac*", "values": "as above"}, {"step": "hfac* → CF3C(O)CC(CF3)O* + H*", "values": "as above"}, {"step": "Ir(CO)* → Ir* + CO*", "values": "as above"}, {"step": "CO* → CO(g)", "times": "2", "values": "as above"}, {"step": "2 H* → H2*", "times": "1/2", "values": "as above"}, {"step": "H2* → H2(g)", "times": "1/2", "values": "as above"}, {"step": "Ir* → Ir(s)", "values": "as above"}]}, "by_thermodynamics": {"about": "Each reactant's most favourable overall reaction by itself or with the film, whatever its rate, among the calculated solids and this network's gases, by rev-vdW-DF2's free energy at 300 °C.", "Ir(hfac)(CO)2": {"reaction": "Ir(hfac)(CO)2(g) → 5/6 IrF6(s) + 1/6 Ir(s) + 5 C(s) + 2 CO2(g) + HF(g)", "electronic energy, and free energy at 200, 300 and 400 °C with each gas at 1 bar, in eV": {"rev-vdW-DF2": [-0.59, -1.8, -2.03, -2.26], "r²SCAN+rVV10": [-0.62, -1.82, -2.05, -2.28], "optB88-vdW": [-0.9, -2.1, -2.33, -2.56], "RPBE": [0.02, -1.19, -1.42, -1.65]}, "agreement": "The functionals agree on the sign at 300 °C, where they differ by up to 0.91 eV, or 46% of its mean size."}, "(CH3)2NNH2": {"reaction": "(CH3)2NNH2(g) → N2(g) + 2 CH4(g)", "electronic energy, and free energy at 200, 300 and 400 °C with each gas at 1 bar, in eV": {"rev-vdW-DF2": [-1.71, -3.26, -3.54, -3.81], "r²SCAN+rVV10": [-1.76, -3.32, -3.59, -3.87], "optB88-vdW": [-1.83, -3.38, -3.66, -3.94], "RPBE": [-2.3, -3.86, -4.13, -4.41]}, "agreement": "The functionals agree on the sign at 300 °C, where they differ by up to 0.59 eV, or 16% of its mean size."}}, "decomposition_in_the_gas": {"method": "Single points in Gaussian bases in our DFT code, on PBE0-D3(BJ) structures, for the single steps that a search with the learned potential OrbMol-v2 found likeliest. Saddles have transition-state theory's rates, and bonds that break without one a ceiling, from rejoining at every collision. The rates are for 10 Pa of the vapour in 100 Pa of N2, and are forward ones alone, so less is lost where the products rejoin. Surfaces, chains and routes of several steps aren't counted, and can be far faster. Against 5 measured rates of silanes' and aluminium alkyls' eliminations at high pressure, the rates were off by a mean factor of 18.1 in ωB97M-V, 19.8 in PBE0-D3(BJ) and 86.0 in r²SCAN-D4. As free-energy barriers, in ωB97M-V, 8 differences between them of over 0.2 eV (0.68 on average) were 29% off, and 100% had the right sign. So ωB97M-V missed our pass mark (tenfold, with differences under 50% off and 85% right in sign). No transition metal's rate was checked, nor the slowing at low pressure. These rates aren't in the simulation.", "Ir(hfac)(CO)2": {"fastest_at_400_°C": "Ir(hfac)(CO)2 → Ir(hfac)(CO) + CO", "log10 of a ceiling on the calculated channels' forward rate per second at 200, 300 and 400 °C": {"ωB97M-V": [-11.9, -6.6, -2.9], "PBE0-D3(BJ)": [-14.6, -9.0, -4.9], "r²SCAN-D4": [-12.3, -7.7, -4.5], "ωB97M(2)": [-13.8, -8.2, -4.3], "CCSD(T)": [-13.0, -7.5, -3.6]}}, "(CH3)2NNH2": {"fastest_at_400_°C": "(CH3)2NNH2 → N(CH3)2 + NH2", "log10 of a ceiling on the calculated channels' forward rate per second at 200, 300 and 400 °C": {"ωB97M-V": [-9.6, -4.9, -1.7], "PBE0-D3(BJ)": [-8.5, -4.0, -1.1], "r²SCAN-D4": [-6.3, -2.5, 0.1], "ωB97M(2)": [-10.2, -5.3, -2.0], "CCSD(T)": [-9.4, -4.7, -1.6]}}}}, "simulated_growth": {"about": "Simulated every 25 °C. Growth is the metal's atoms a nm² in the last cycle, and counts from 0.15. It's unlimited, as in chemical vapour deposition, if it's over 30 or if a dose of the precursor by itself still deposits over a quarter as much after 200 to 1,900 s of it, on the shared steps, which lack any traps or routes that this cycle's add. That deposit may then still be changing, by tenfold or more. What one reactant deposits otherwise is named at about that share, and etching is a net loss of the metal. Such rates assume an endless supply of gas. Self-limited growth needn't be saturated, since the cycle may clear the residues that stop a reactant by itself. A window is where growth is self-limited, the metal's share of the deposit is within 9 at.% of the film's, the precursor doesn't go on depositing with its residues, and no foreign solid is named. One is named only if it's favoured at the end of every dose (in unlimited growth, of the precursor's), among the elements and the incomplete set of compounds, nearly all binary, that were calculated. The face also has to hold over one atom a nm² of each of its foreign elements, even if only in whole ligands, so a solid may be favoured within a window too. Of several, the one that gains most for each of its atoms is named, though another may be more stable. All four functionals put every checked deposition from a halide, a carbonyl or RuO4 too far uphill, by about half of its enthalpy's mean size, so a lack of growth, or etching, may be false even where they agree.", "doubt": "The precursor's carbon has no sink in the model's main runs, so any that stays shuts the face, and limits the growth by assumption. A lack of deposition by the precursor alone, or a window's upper end, is therefore no sign that it's stable. In the other limit, if its carbon can also become graphite with no barrier, which may be too easy, the precursor alone still stops up to 650 °C in rev-vdW-DF2. Other residues, or fragments that don't reach bare C, can still shut the face, so that is no sign of stability either. ", "rev-vdW-DF2": {"outcomes": {"50 to 200 °C": "no growth of Ir, with solid C favoured", "225 to 325 °C": "self-limited growth, with solid C favoured", "350 to 375 °C": "no growth of Ir, with solid C favoured", "400 to 650 °C": "self-limited growth, with solid C favoured"}, "°C": [100, 150, 200, 250, 300, 350, 400], "Ir in a cycle": [0, 0, 0.13, 1.6, 1.8, 0.029, 0.4], "Ir from the precursor alone, with no sink for its carbon": [0, 0.011, 0, 0, 0, 0, 0], "Ir from the precursor alone, if its residues can form solids, and its carbon graphite, with no barrier": [0, 0.013, 0, 0, 0, 0, 0], "still_changing_in_the_last_cycle": "225 to 250 and 325 °C", "earlier_cycles_that_did_grow_where_the_last_doesn't,_if_ten_or_more": {"350 °C": 17, "375 °C": 11}, "C left in broken ligands by its first dose": [6.0, 6.3, 6.9, 11, 12, 12, 11], "at_200_°C_where_the_cycles_give_no_growth": {"left_on_each_nm2": {"N*": 6.9, "CNH*": 3.6, "CNH2*": 2.9, "CN*": 0.18}, "most_limiting_step": "CN* + H* → HCN*, in the dose and purge of (CH3)2NNH2. Its barrier on the bare face is 0.95 eV. Made ten times faster both ways, it raises the growth a few cycles later from 0.13 to 0.94, the most of 44 tried that pile up no residue. Over the last 20 of 200 more cycles the mean growth is 0.91 with that haste, and 0.13 without."}}, "r²SCAN+rVV10": {"outcomes": {"50 to 200 °C": "no growth of Ir, with solid C favoured", "225 to 650 °C": "self-limited growth, with solid C favoured"}, "°C": [100, 150, 200, 250, 300, 350, 400], "Ir in a cycle": [0, 0, 0.14, 1.6, 2.2, 1.6, 0.19], "Ir from the precursor alone, with no sink for its carbon": [0, 0, 0, 0, 0, 0, 0], "Ir from the precursor alone, if its residues can form solids, and its carbon graphite, with no barrier": [0, 0, 0.0057, 0, 0, 0, 0], "C left in broken ligands by its first dose": [6.8, 6.3, 6.6, 8.8, 12, 12, 12], "at_200_°C_where_the_cycles_give_no_growth": {"left_on_each_nm2": {"N*": 6.8, "CNH2*": 3.8, "CNH*": 2.1, "NH*": 0.3}, "most_limiting_step": "CN* + H* → HCN*, in the dose and purge of (CH3)2NNH2. Its barrier on the bare face is 1.07 eV. Made ten times faster both ways, it raises the growth a few cycles later from 0.14 to 0.48, the most of 40 tried that pile up no residue. Over the last 20 of 200 more cycles the mean growth is 0.48 with that haste, and 0.14 without."}}, "optB88-vdW": {"outcomes": {"50 to 225 °C": "no growth of Ir, with solid C favoured", "250 to 650 °C": "self-limited growth, with solid C favoured"}, "°C": [100, 150, 200, 250, 300, 350, 400], "Ir in a cycle": [0, 0, 0, 0.41, 1.7, 0.77, 0.38], "Ir from the precursor alone, with no sink for its carbon": [0, 0.016, 0, 0, 0, 0, 0], "Ir from the precursor alone, if its residues can form solids, and its carbon graphite, with no barrier": [0, 0.018, 0, 0, 0, 0, 0], "still_changing_in_the_last_cycle": "275 °C", "C left in broken ligands by its first dose": [6.4, 6.5, 7.6, 12, 13, 13, 12], "at_225_°C_where_the_cycles_give_no_growth": {"left_on_each_nm2": {"N*": 6.5, "CNH*": 5.9, "CN*": 1.0, "CNH2*": 0.2}, "most_limiting_step": "CN* + H* → HCN*, in the dose and purge of (CH3)2NNH2. Its barrier on the bare face is 1.04 eV. Made ten times faster both ways, it raises the growth a few cycles later from 0.00022 to 0.62, the most of 62 tried that pile up no residue. Over the last 20 of 200 more cycles the mean growth is 0.59 with that haste, and 0.00022 without."}}, "RPBE": {"outcomes": {"50 to 250 °C": "no growth of Ir, with solid C favoured", "275 to 650 °C": "no growth of Ir"}, "°C": [100, 150, 200, 250, 300, 350, 400], "Ir in a cycle": [0, 0, 0, 0, 0, 0, 0], "Ir from the precursor alone, with no sink for its carbon": [0, 0, 0, 0, 0, 0, 0], "Ir from the precursor alone, if its residues can form solids, and its carbon graphite, with no barrier": [0, 0, 0, 0, 0, 0, 0], "C left in broken ligands by its first dose": [0, 0, 0, 0, 0, 0, 0], "at_400_°C_where_the_cycles_give_no_growth": {"left_on_each_nm2": {"N*": 3.9, "CN*": 0.34}}}, "rev-vdW-DF2, if every adsorbate crowds every other": {"50 to 150 °C": "no growth of Ir, with solid C favoured", "175 to 200 °C": "no growth of Ir", "225 to 250 °C": "no growth of Ir, with solid C favoured", "275 °C": "no growth of Ir", "300 to 575 °C": "no growth of Ir, with solid C favoured", "600 to 650 °C": "self-limited growth"}}, "one_simulated_cycle": {"about": "Cycle 100 of rev-vdW-DF2's simulation at 300 °C, on each nm². Only the largest amounts are given.", "doses": [{"dose": "Ir(hfac)(CO)2", "gases_given_off_less_taken_up": {"CO(g)": 3.5, "Ir(hfac)(CO)2(g)": -1.8, "CF3CHO(g)": 1.3, "HCN(g)": 0.4, "N2(g)": 0.066, "HF(g)": 0.038, "H2(g)": 0.027}, "left_after_its_purge": {"N*": 5.6, "CF*": 3.5, "CC(CF3)O*": 1.5, "CN*": 1.0, "CF3CO*": 0.36, "CF3C(O)CC(CF3)O*": 0.13}}, {"dose": "(CH3)2NNH2", "gases_given_off_less_taken_up": {"H2(g)": 1200, "(CH3)2NNH2(g)": -950, "CH3NCH2(g)": 740, "HCN(g)": 420, "NH3(g)": 380, "N2(g)": 180, "CF3CHO(g)": 2.1}, "left_after_its_purge": {"N*": 5.8, "CF*": 3.2, "CN*": 1.4}}]}, "simulated_window_up_to_400_°C": {"rev-vdW-DF2": "none", "r²SCAN+rVV10": "none", "optB88-vdW": "none", "RPBE": "none", "agreement": "No functional has one.", "rev-vdW-DF2, if every adsorbate crowds every other": "none", "self-limited growth, without the window's other conditions": {"rev-vdW-DF2": "225 to 325 and 400 °C", "r²SCAN+rVV10": "225 to 400 °C", "optB88-vdW": "250 to 400 °C", "RPBE": "none"}}}